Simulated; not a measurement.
{"formula": "BeP2N4", "space_group": "R-3", "property": "infrared spectrum", "method": {"name": "r²SCAN, from the harmonic vibrations at Γ and the Born charges", "program": "dft", "known_error": "In our tests of r²SCAN on 200 measured infrared and Raman lines of 41 crystals, half of the frequencies were within 1.6% and nine in ten within 7%, soft ones worst, but no intensity was compared with a measurement."}, "notes": ["By symmetry, the optical modes are 21Ag + 21Eg, seen in Raman spectra alone; and 20Au + 20Eu, seen in infrared spectra alone.", "Only a few kinds of bond are examined in naming a mode's motion, so it may also stretch others.", "The lines are at their harmonic, transverse frequencies. Stability away from Γ wasn't calculated. Intensities are areas, averaged over directions and for a mole of the formula as it's written. A relative one has the largest as 100, and is null where symmetry forbids the line. Brackets give the direction of the field that is absorbed. Only the main shares of the kinetic energy are given.", "The remaining notes are on the crystal's structure and ground state.", "The gap in r²SCAN is typically 20 to 30% too narrow, by our tests."], "structure": {"cell": {"a": 12.703, "c": 8.348}, "sites": [["Be", "18f", 0.018, 0.2116, 0.2498], ["P", "18f", 0.0133, 0.2094, 0.9172], ["P", "18f", 0.0184, 0.2127, 0.5828], ["N", "18f", 0.0009, 0.6631, 0.7507], ["N", "18f", 0.0803, 0.2042, 0.7515], ["N", "18f", 0.0893, 0.2114, 0.0748], ["N", "18f", 0.0943, 0.2125, 0.4253]], "relaxed_in": "r²SCAN", "starting_structure": "a calculated one from the Materials Project"}, "values": {"infrared_active_lines": 40, "strongest_line_cm-1": 862, "its_intensity_km_per_mol": 1788, "total_intensity_km_per_mol": 9908, "highest_polar_longitudinal_frequency_cm-1": 1244, "lines": [{"frequency_cm-1": 200, "symmetry": "Eg", "relative_intensity": null, "raman_active": true, "kinetic_energy": "N 57%, P 39%"}, {"frequency_cm-1": 239, "symmetry": "Ag", "relative_intensity": null, "raman_active": true, "kinetic_energy": "P 61%, N 33%"}, {"frequency_cm-1": 251, "symmetry": "Eg", "relative_intensity": null, "raman_active": true, "kinetic_energy": "P 57%, N 36%"}, {"frequency_cm-1": 252, "symmetry": "Au (∥ c)", "relative_intensity": 0, "raman_active": false, "kinetic_energy": "N 91%"}, {"frequency_cm-1": 264, "symmetry": "Ag", "relative_intensity": null, "raman_active": true, "kinetic_energy": "P 56%, N 37%"}, {"frequency_cm-1": 276, "symmetry": "Eg", "relative_intensity": null, "raman_active": true, "kinetic_energy": "N 56%, P 39%"}, {"frequency_cm-1": 288, "symmetry": "Eu (⊥ c)", "relative_intensity": 0, "raman_active": false, "kinetic_energy": "N 48%, P 44%"}, {"frequency_cm-1": 290, "symmetry": "Ag", "relative_intensity": null, "raman_active": true, "kinetic_energy": "P 56%, N 40%"}, {"frequency_cm-1": 302, "symmetry": "Au (∥ c)", "relative_intensity": 0, "raman_active": false, "kinetic_energy": "N 67%, P 22%"}, {"frequency_cm-1": 303, "symmetry": "Ag", "relative_intensity": null, "raman_active": true, "kinetic_energy": "N 69%, P 25%"}, {"frequency_cm-1": 323, "symmetry": "Au (∥ c)", "relative_intensity": 0, "raman_active": false, "kinetic_energy": "P 67%, N 29%"}, {"frequency_cm-1": 329, "symmetry": "Au (∥ c)", "relative_intensity": 0, "raman_active": false, "kinetic_energy": "N 81%, P 17%"}, {"frequency_cm-1": 330, "symmetry": "Eu (⊥ c)", "relative_intensity": 0, "raman_active": false, "kinetic_energy": "N 55%, P 45%"}, {"frequency_cm-1": 344, "symmetry": "Eg", "relative_intensity": null, "raman_active": true, "kinetic_energy": "N 62%, P 27%"}, {"frequency_cm-1": 357, "symmetry": "Eu (⊥ c)", "relative_intensity": 0, "raman_active": false, "kinetic_energy": "P 48%, N 43%"}, {"frequency_cm-1": 376, "symmetry": "Ag", "relative_intensity": null, "raman_active": true, "kinetic_energy": "N 94%"}, {"frequency_cm-1": 388, "symmetry": "Eg", "relative_intensity": null, "raman_active": true, "kinetic_energy": "N 68%, P 24%"}, {"frequency_cm-1": 396, "symmetry": "Eu (⊥ c)", "relative_intensity": 0, "raman_active": false, "kinetic_energy": "N 51%, P 40%"}, {"frequency_cm-1": 414, "symmetry": "Au (∥ c)", "relative_intensity": 6, "raman_active": false, "kinetic_energy": "N 94%"}, {"frequency_cm-1": 424, "symmetry": "Eg", "relative_intensity": null, "raman_active": true, "kinetic_energy": "N 65%, P 27%"}, {"frequency_cm-1": 425, "symmetry": "Eu (⊥ c)", "relative_intensity": 5, "raman_active": false, "kinetic_energy": "N 69%, P 26%"}, {"frequency_cm-1": 436, "symmetry": "Ag", "relative_intensity": null, "raman_active": true, "kinetic_energy": "P 56%, N 29%, Be 15%"}, {"frequency_cm-1": 468, "symmetry": "Au (∥ c)", "relative_intensity": 0, "raman_active": false, "kinetic_energy": "P 44%, Be 31%, N 25%"}, {"frequency_cm-1": 471, "symmetry": "Ag", "relative_intensity": null, "raman_active": true, "kinetic_energy": "N 63%, P 30%"}, {"frequency_cm-1": 473, "symmetry": "Eu (⊥ c)", "relative_intensity": 18, "raman_active": false, "kinetic_energy": "N 77%"}, {"frequency_cm-1": 490, "symmetry": "Eg", "relative_intensity": null, "raman_active": true, "kinetic_energy": "N 64%, P 28%"}, {"frequency_cm-1": 491, "symmetry": "Ag", "relative_intensity": null, "raman_active": true, "kinetic_energy": "N 69%, Be 25%"}, {"frequency_cm-1": 500, "symmetry": "Eg", "relative_intensity": null, "raman_active": true, "kinetic_energy": "N 62%, P 23%"}, {"frequency_cm-1": 500, "symmetry": "Au (∥ c)", "relative_intensity": 0, "raman_active": false, "kinetic_energy": "N 49%, P 47%"}, {"frequency_cm-1": 502, "symmetry": "Eu (⊥ c)", "relative_intensity": 0, "raman_active": false, "kinetic_energy": "N 74%"}, {"frequency_cm-1": 515, "symmetry": "Au (∥ c)", "relative_intensity": 0, "raman_active": false, "kinetic_energy": "N 57%, P 34%"}, {"frequency_cm-1": 530, "symmetry": "Ag", "relative_intensity": null, "raman_active": true, "kinetic_energy": "N 64%, P 23%"}, {"frequency_cm-1": 545, "symmetry": "Eu (⊥ c)", "relative_intensity": 1, "raman_active": false, "kinetic_energy": "N 43%, P 30%, Be 28%"}, {"frequency_cm-1": 545, "symmetry": "Eg", "relative_intensity": null, "raman_active": true, "kinetic_energy": "P 39%, Be 31%, N 29%"}, {"frequency_cm-1": 581, "symmetry": "Ag", "relative_intensity": null, "raman_active": true, "kinetic_energy": "P 43%, Be 40%, N 17%"}, {"frequency_cm-1": 593, "symmetry": "Eg", "relative_intensity": null, "raman_active": true, "kinetic_energy": "N 53%, P 38%"}, {"frequency_cm-1": 597, "symmetry": "Au (∥ c)", "relative_intensity": 5, "raman_active": false, "kinetic_energy": "P 45%, Be 29%, N 26%"}, {"frequency_cm-1": 620, "symmetry": "Eu (⊥ c)", "relative_intensity": 40, "raman_active": false, "kinetic_energy": "P 34%, Be 34%, N 32%"}, {"frequency_cm-1": 639, "symmetry": "Au (∥ c)", "relative_intensity": 0, "raman_active": false, "kinetic_energy": "Be 54%, P 25%, N 20%"}, {"frequency_cm-1": 650, "symmetry": "Ag", "relative_intensity": null, "raman_active": true, "kinetic_energy": "Be 40%, N 34%, P 26%"}, {"frequency_cm-1": 653, "symmetry": "Eu (⊥ c)", "relative_intensity": 13, "raman_active": false, "kinetic_energy": "N 42%, Be 34%, P 24%"}, {"frequency_cm-1": 654, "symmetry": "Eg", "relative_intensity": null, "raman_active": true, "kinetic_energy": "Be 57%, N 24%, P 19%", "motion": "stretches Be–N"}, {"frequency_cm-1": 682, "symmetry": "Au (∥ c)", "relative_intensity": 5, "raman_active": false, "kinetic_energy": "Be 62%, P 25%", "motion": "stretches Be–N"}, {"frequency_cm-1": 692, "symmetry": "Eg", "relative_intensity": null, "raman_active": true, "kinetic_energy": "Be 54%, P 26%, N 21%", "motion": "stretches Be–N"}, {"frequency_cm-1": 693, "symmetry": "Eu (⊥ c)", "relative_intensity": 6, "raman_active": false, "kinetic_energy": "N 35%, Be 33%, P 32%"}, {"frequency_cm-1": 708, "symmetry": "Eu (⊥ c)", "relative_intensity": 8, "raman_active": false, "kinetic_energy": "Be 55%, P 22%, N 22%", "motion": "stretches Be–N"}, {"frequency_cm-1": 712, "symmetry": "Ag", "relative_intensity": null, "raman_active": true, "kinetic_energy": "N 36%, Be 35%, P 29%", "motion": "stretches Be–N"}, {"frequency_cm-1": 722, "symmetry": "Ag", "relative_intensity": null, "raman_active": true, "kinetic_energy": "N 58%, Be 37%", "motion": "stretches Be–N"}, {"frequency_cm-1": 727, "symmetry": "Au (∥ c)", "relative_intensity": 17, "raman_active": false, "kinetic_energy": "Be 62%, P 21%, N 18%", "motion": "stretches Be–N"}, {"frequency_cm-1": 741, "symmetry": "Eg", "relative_intensity": null, "raman_active": true, "kinetic_energy": "Be 62%, P 25%", "motion": "stretches Be–N"}, {"frequency_cm-1": 765, "symmetry": "Ag", "relative_intensity": null, "raman_active": true, "kinetic_energy": "N 50%, Be 28%, P 22%", "motion": "stretches Be–N"}, {"frequency_cm-1": 777, "symmetry": "Eu (⊥ c)", "relative_intensity": 2, "raman_active": false, "kinetic_energy": "N 65%, P 25%", "motion": "stretches Be–N and P–N"}, {"frequency_cm-1": 791, "symmetry": "Eu (⊥ c)", "relative_intensity": 0, "raman_active": false, "kinetic_energy": "N 54%, Be 34%", "motion": "stretches Be–N"}, {"frequency_cm-1": 800, "symmetry": "Ag", "relative_intensity": null, "raman_active": true, "kinetic_energy": "N 64%, Be 18%, P 18%", "motion": "stretches Be–N"}, {"frequency_cm-1": 802, "symmetry": "Eg", "relative_intensity": null, "raman_active": true, "kinetic_energy": "N 72%, P 19%", "motion": "stretches Be–N and P–N"}, {"frequency_cm-1": 814, "symmetry": "Au (∥ c)", "relative_intensity": 60, "raman_active": false, "kinetic_energy": "N 70%, P 17%", "motion": "stretches Be–N and P–N"}, {"frequency_cm-1": 831, "symmetry": "Eg", "relative_intensity": null, "raman_active": true, "kinetic_energy": "N 58%, P 37%", "motion": "stretches P–N"}, {"frequency_cm-1": 847, "symmetry": "Ag", "relative_intensity": null, "raman_active": true, "kinetic_energy": "N 66%, P 32%", "motion": "stretches P–N"}, {"frequency_cm-1": 855, "symmetry": "Eg", "relative_intensity": null, "raman_active": true, "kinetic_energy": "N 67%, P 30%", "motion": "stretches P–N"}, {"frequency_cm-1": 862, "symmetry": "Au (∥ c)", "relative_intensity": 14, "raman_active": false, "kinetic_energy": "N 52%, P 47%", "motion": "stretches P–N"}, {"frequency_cm-1": 862, "symmetry": "Eu (⊥ c)", "relative_intensity": 100, "raman_active": false, "kinetic_energy": "N 60%, P 38%", "motion": "stretches P–N"}, {"frequency_cm-1": 871, "symmetry": "Au (∥ c)", "relative_intensity": 6, "raman_active": false, "kinetic_energy": "N 57%, P 39%", "motion": "stretches P–N"}, {"frequency_cm-1": 909, "symmetry": "Ag", "relative_intensity": null, "raman_active": true, "kinetic_energy": "N 55%, P 42%", "motion": "stretches P–N"}, {"frequency_cm-1": 917, "symmetry": "Eu (⊥ c)", "relative_intensity": 39, "raman_active": false, "kinetic_energy": "N 65%, P 34%", "motion": "stretches P–N"}, {"frequency_cm-1": 966, "symmetry": "Eg", "relative_intensity": null, "raman_active": true, "kinetic_energy": "N 74%, P 25%", "motion": "stretches P–N"}, {"frequency_cm-1": 972, "symmetry": "Au (∥ c)", "relative_intensity": 3, "raman_active": false, "kinetic_energy": "N 82%, P 18%", "motion": "stretches P–N"}, {"frequency_cm-1": 979, "symmetry": "Ag", "relative_intensity": null, "raman_active": true, "kinetic_energy": "N 81%, P 17%", "motion": "stretches P–N"}, {"frequency_cm-1": 985, "symmetry": "Eu (⊥ c)", "relative_intensity": 34, "raman_active": false, "kinetic_energy": "N 79%, P 19%", "motion": "stretches P–N"}, {"frequency_cm-1": 985, "symmetry": "Au (∥ c)", "relative_intensity": 45, "raman_active": false, "kinetic_energy": "N 85%", "motion": "stretches P–N"}, {"frequency_cm-1": 995, "symmetry": "Eg", "relative_intensity": null, "raman_active": true, "kinetic_energy": "N 74%, P 26%", "motion": "stretches P–N"}, {"frequency_cm-1": 1011, "symmetry": "Au (∥ c)", "relative_intensity": 6, "raman_active": false, "kinetic_energy": "N 62%, P 38%", "motion": "stretches P–N"}, {"frequency_cm-1": 1019, "symmetry": "Eg", "relative_intensity": null, "raman_active": true, "kinetic_energy": "N 78%, P 21%", "motion": "stretches P–N"}, {"frequency_cm-1": 1032, "symmetry": "Eu (⊥ c)", "relative_intensity": 71, "raman_active": false, "kinetic_energy": "N 83%, P 16%", "motion": "stretches P–N"}, {"frequency_cm-1": 1055, "symmetry": "Ag", "relative_intensity": null, "raman_active": true, "kinetic_energy": "N 84%, P 16%", "motion": "stretches P–N"}, {"frequency_cm-1": 1072, "symmetry": "Ag", "relative_intensity": null, "raman_active": true, "kinetic_energy": "N 81%, P 18%", "motion": "stretches P–N"}, {"frequency_cm-1": 1093, "symmetry": "Au (∥ c)", "relative_intensity": 15, "raman_active": false, "kinetic_energy": "N 97%", "motion": "stretches P–N"}, {"frequency_cm-1": 1118, "symmetry": "Ag", "relative_intensity": null, "raman_active": true, "kinetic_energy": "N 76%, P 19%", "motion": "stretches P–N"}, {"frequency_cm-1": 1130, "symmetry": "Eg", "relative_intensity": null, "raman_active": true, "kinetic_energy": "N 86%", "motion": "stretches P–N"}, {"frequency_cm-1": 1135, "symmetry": "Eu (⊥ c)", "relative_intensity": 6, "raman_active": false, "kinetic_energy": "N 77%, P 18%", "motion": "stretches P–N"}, {"frequency_cm-1": 1143, "symmetry": "Eu (⊥ c)", "relative_intensity": 26, "raman_active": false, "kinetic_energy": "N 82%, P 16%", "motion": "stretches P–N"}, {"frequency_cm-1": 1171, "symmetry": "Eg", "relative_intensity": null, "raman_active": true, "kinetic_energy": "N 79%, P 17%", "motion": "stretches P–N"}, {"frequency_cm-1": 1190, "symmetry": "Au (∥ c)", "relative_intensity": 0, "raman_active": false, "kinetic_energy": "N 81%, P 16%", "motion": "stretches P–N"}]}, "ground_state": {"method": "r²SCAN", "program": "dft", "energy_above_hull_meV_per_atom": 0, "magnetic_order": "none"}, "notes_on_the_results": {"notes": ["The Born charges, as means over directions and each element's atoms, are 1.92 for Be, 3.97 for P and −2.47 for N. A line's dipole needn't follow from the mean Born charges, since their principal values run from −3.70 to −1.45 for N."]}, "run_times": {"this_property": ["r²SCAN DFPT Γ-point phonons, permittivity and Born charges with their ground state (42 atoms, 3×3×3 k-mesh, further k-points of its own for the field's response): 44 s on 16 vCPUs (AMD EPYC)."]}}